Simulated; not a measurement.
{"formula": "RbHg2Cl5", "space_group": "P2_1/m", "property": "relaxed structure and formation energy", "method": {"name": "r²SCAN+rVV10", "program": "dft"}, "notes": ["A learned potential took the relaxation's first steps, and DFT finished it. No distortion of lower symmetry was looked for, except any that an order of spins or orbitals brings, so the crystal may be unstable against one.", "The values with spin–orbit coupling rest on a further run, with no atom moved. All the others leave it out.", "The hull is built from a list of measured and predicted phases of these elements, in the same method. Most of those were relaxed by a learned potential and then loosely by DFT, which in a few left the potential's cell as it was.", "A label such as Hg1 counts that element's sites, in the structure's order.", "The formation energy is relative to bcc Rb, solid Hg and Cl₂ molecules.", "Our list of phases has no other structure of this formula, so none was compared.", "The gap of a halide in r²SCAN+rVV10 is typically 25 to 35% too narrow, by our tests."], "values": {"formation_energy_eV_per_atom": -1.222, "energy_above_hull_meV_per_atom": 20, "cohesive_energy_eV_per_atom": 2.33, "band_gap_eV": 2.86, "gap_is_direct": false, "least_direct_gap_eV": 2.89, "density_g_per_cm3": 4.83, "volume_Å3_per_atom": 28.5, "magnetic_order": "none", "formation_energy_with_spin_orbit_eV_per_atom": -1.22, "band_gap_with_spin_orbit_eV": 2.83, "least_direct_gap_with_spin_orbit_eV": 2.88, "dimensions_of_bonding": 3, "is_polar": false, "nearest_neighbours_Å": {"Hg–Cl": 2.32, "Rb–Cl": 3.37}, "neighbours": {"Rb": "10 Cl at 3.37 to 3.76 Å", "Hg1": "5 Cl (2 at 2.32, 2 at 3.01 and 1 at 3.13 Å, the nearest two 173° apart) [1 more Cl at 3.53 Å]", "Hg2": "5 Cl at 2.36 to 2.92 Å", "Cl1": "1 Hg at 2.32 Å and 2 Rb at 3.76 Å", "Cl2": "4 Hg (1 at 2.64, 2 at 2.92 and 1 at 3.13 Å) and 1 Rb at 3.63 Å", "Cl3": "3 Hg (1 at 2.43 and 2 at 3.01 Å) and 1 Rb at 3.46 Å", "Cl4 and Cl5": "1 Hg at 2.32 to 2.36 Å and 3 Rb at 3.37 to 3.66 Å"}, "shortest_distances_of_other_pairs_Å": {"Hg–Hg": 4.0}, "lowest_mixture_of_other_formulas": [{"formula": "RbHg5Cl11", "space_group": "C2/m", "share_of_atoms": 0.531, "formation_energy_eV_per_atom": -1.037, "structure_is_from": "the Materials Project"}, {"formula": "RbHgCl3", "space_group": "Pnma", "share_of_atoms": 0.469, "formation_energy_eV_per_atom": -1.474, "structure_is_by_analogy": true}], "energy_above_that_mixture_meV_per_atom": 20}, "structure": {"cell": {"a": 7.986, "b": 5.793, "c": 10.194, "beta": 104.74}, "sites": [["Rb", "2e", 0.0506, 0.25, 0.2517], ["Hg", "2e", 0.5413, 0.25, 0.8767], ["Hg", "2e", 0.6477, 0.25, 0.4327], ["Cl", "2e", 0.2482, 0.25, 0.8687], ["Cl", "2e", 0.3987, 0.25, 0.561], ["Cl", "2e", 0.4644, 0.25, 0.203], ["Cl", "2e", 0.8405, 0.25, 0.9117], ["Cl", "2e", 0.9312, 0.25, 0.5753]], "relaxed_in": "r²SCAN+rVV10", "before_relaxation": {"source": "a calculated one from the Open Quantum Materials Database", "space_group": "P2_1/m", "cell": {"a": 8.278, "b": 5.896, "c": 10.791, "beta": 107.81}, "sites": [["Rb", "2e", 0.0471, 0.25, 0.2528], ["Hg", "2e", 0.5454, 0.25, 0.8647], ["Hg", "2e", 0.6395, 0.25, 0.4402], ["Cl", "2e", 0.2635, 0.25, 0.8678], ["Cl", "2e", 0.3989, 0.25, 0.5576], ["Cl", "2e", 0.4574, 0.25, 0.2126], ["Cl", "2e", 0.8416, 0.25, 0.9077], ["Cl", "2e", 0.9256, 0.25, 0.5793]]}}, "notes_on_the_results": {"notes": ["Through its 5 Cl, Hg1 shares edges with 2 Hg, and corners with 3 Hg (Hg–Cl–Hg 113 to 149°). Through its 5 Cl, Hg2 shares edges with 4 Hg, and corners with 3 Hg (Hg–Cl–Hg 113 to 165°). That count leaves out Rb.", "No moments survive from a start with parallel spins.", "The band gap is indirect, from a point near k = (0.2, 0.44, 0.33) to Γ. The least direct gap lies at Γ. Here k is in the reciprocal axes of the conventional cell."], "on_the_method": {"known_error": "On compounds with a large volume per atom in our tests, it missed measured formation enthalpies by 0.06 eV per atom and volumes by 1.7% on average. Its competing phases and elements may have used any of our builds. Put on one zero, their energies agreed within 0.13 meV per atom in nine of ten, but about one magnetic run in fifty ended in another state."}}, "run_times": {"relaxation_and_ground_state": ["The learned potential PET-MAD, first guess at the structure, which DFT may not use (16 atoms): 12 s on 4 vCPUs (Intel Xeon).", "r²SCAN+rVV10 single point, 2 runs (16 atoms): 10 s (96 k-points) and 14 s (24 k-points, spin-polarised) on 16 vCPUs (Intel Xeon).", "r²SCAN+rVV10 single point (16 atoms, 18 k-points): 13 s on 4 vCPUs (Intel Xeon).", "r²SCAN+rVV10 relaxation (16 atoms, 24 k-points, 8 steps): 13 s on 16 vCPUs (Intel Xeon).", "r²SCAN+rVV10 single point with band energies, 3 runs (16 atoms, 24 k-points): from 4 s (bands at 17 k-points) to 13 s (bands at 64 k-points) on 16 vCPUs, summing to 26 s.", "r²SCAN+rVV10 single point with band energies (16 atoms, 24 k-points, bands at 10 k-points): 22 s on 4 vCPUs (Intel Xeon).", "r²SCAN+rVV10+SOC single point with band energies (16 atoms, 18 k-points, bands at 12 k-points): 15 s on 16 vCPUs (Intel Xeon).", "Together these used 24 vCPU-minutes."]}}